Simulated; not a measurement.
{"formula": "LaGeBO5", "space_group": "P3_1", "property": "surface energy and band edges", "of": {"face": "(0 1 -1 2)", "terminations": ["BO (out of BO2), with O (out of BO) at 0.46 Å and O at 0.60 Å beneath it as cut", "B (out of BO), with O at 0.19 Å, O (out of BO2) at 0.34 Å and O at 0.69 Å beneath it as cut"]}, "method": {"name": "r²SCAN on a slab", "program": "dft"}, "notes": ["The cut isn't flat, but goes round some atoms.", "The slab's two sides differ, so its energy and stress are their means, and any pair of numbers is in the order of the terminations.", "The slab is bare and stoichiometric. A learned potential (PET-OMat) chose its cut and starting positions, from which r²SCAN relaxed it, with its middle held.", "The remaining notes are on the crystal's structure and ground state.", "The gap in r²SCAN is typically 20 to 30% too narrow, by our tests."], "caution": "Some of these results are doubtful; see the notes after them.", "values": {"mean_surface_energy_J_per_m2": null, "ionisation_energy_eV": null, "electron_affinity_eV": null}, "structure": {"cell": {"a": 7.016, "c": 6.866}, "sites": [["La", "3a", 0.0017, 0.412, 0], ["Ge", "3a", 0.4207, 0.006, 0.167], ["B", "3a", 0.0144, 0.8992, 0.9736], ["O", "3a", 0.0137, 0.0571, 0.11], ["O", "3a", 0.1394, 0.6126, 0.6728], ["O", "3a", 0.1549, 0.3479, 0.3452], ["O", "3a", 0.3266, 0.1419, 0.3257], ["O", "3a", 0.5478, 0.3897, 0.6564]], "relaxed_in": "r²SCAN", "starting_structure": "a measured one from the Crystallography Open Database", "slab": {"atoms": 144, "thickness_A": 17.9, "surface_cell": {"a": 7.02, "b": 13.96, "gamma": 90.0}}}, "ground_state": {"method": "r²SCAN", "program": "dft", "energy_above_hull_meV_per_atom": 0, "magnetic_order": "none"}, "notes_on_the_results": {"notes": ["More than 3.5 Å below the face, neighbouring atoms move 0.7 Å against each other as the slab relaxes, so it may no longer be a piece of this crystal. So its figures are unreliable, and none is given as a value.", "The cut breaks 9.2 La–O (2.56 to 2.73 Å), 4.1 Ge–O (1.72 to 1.78 Å) and 2.0 B–O (1.45 to 1.46 Å) bonds per nm², for the two new faces together."], "on_the_method": {"known_error": "None applies, since it gives no value."}}, "run_times": {"this_property": ["The learned potential PET-OMat, first guess at the structure, which DFT may not use (24 atoms): 11 s on 4 vCPUs (AMD EPYC).", "The learned potential PET-OMat, screening and relaxations of candidate slabs, 4 runs (at most 128 atoms): from 3.0 min (1 face) to 9.8 min (13 faces) on 16 vCPUs, summing to 20 min.", "r²SCAN single point, 22 runs: from 11 s (24 atoms, 54 k-points) to 11 min (144 atoms, 32 k-points, cell with vacuum) on 16 vCPUs (AMD EPYC), summing to 68 min.", "r²SCAN single point, 3 runs (24 atoms): from 25 s (36 k-points) to 29 s (42 k-points) on 4 vCPUs (AMD EPYC), summing to 80 s.", "r²SCAN relaxation in a fixed cell, 4 runs (cell with vacuum): from 41 s (48 atoms, 9 k-points, 7 steps) to 8.1 min (144 atoms, 6 k-points, 17 steps) on 16 vCPUs (AMD EPYC), summing to 12 min.", "r²SCAN single point with band energies, 2 runs (cell with vacuum): 85 s (72 atoms, 9 k-points, bands at 20 k-points) and 5.6 min (144 atoms, 6 k-points, bands at 17 k-points) on 16 vCPUs (AMD EPYC).", "r²SCAN single point with band energies, 2 runs (24 atoms, bands at 1 k-point): 12 s (18 k-points) and 15 s (3×3×3 k-mesh) on 4 vCPUs (AMD EPYC).", "HSE06 single point with band energies (24 atoms, 18 k-points, bands at 2 k-points): 27 s on 16 vCPUs (AMD EPYC).", "HSE06 single point (48 atoms, 4 k-points, cell with vacuum): 17 min on 16 vCPUs (AMD EPYC).", "Together these used 33 vCPU-hours.", "These runs were for 6 cuts of its faces together."]}}